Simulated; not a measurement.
{"formula": "Ni2RhGa", "space_group": "P4/mmm", "property": "orbital make-up of the electronic states", "method": {"name": "r²SCAN, with Löwdin's projections of the states", "program": "our DFT code", "known_error": "In our tests on 61 crystals, our DFT code and VASP agreed within 0.05 eV on a centre and 1 point on a share nine times in ten, but another choice of orbitals often changes a share by 10 to 60% of itself, and typically moves a centre by 0.1 eV, or by 0.3 for an early metal's d and 0.7 for a metal's p."}, "notes": ["Our DFT code projects the states on free atoms' orbitals, made orthogonal by Löwdin's method, and our own script averages over energy, so counts and shares are approximate.", "A shell's centre is the mean energy of the middle 80% of its filled states, over all its element's atoms, and its marks are the means around their 10% and 90% points. Its count includes its share of the bonds, so a formally empty shell has one too.", "Energies are from the Fermi level, and states are counted down to −12 eV, or −17 for Ga 4s and Ga 4p. A shell may have gaps between its marks, so its centre is a mean and needn't be a level. Weight in a distant band can pull a mark far out, and the centre too.", "Densities of states are of both spins, and are converged to about 5%, except beside narrow peaks and in dips. Those at the Fermi level are averaged over about 0.1 eV, so beside a steep edge they take in its tail.", "The rest of the states lies in shells that aren't named, such as most elements' outer s, or in no orbital, as between the atoms. Most metals' empty p shells aren't projected on, so their neighbours' counts and shares take in part of that weight.", "The remaining notes are on the crystal's structure and ground state.", "r²SCAN can give a metal moments that are too large, or that the real one lacks, and can choose the wrong order."], "structure": {"cell": {"a": 3.566, "c": 3.817}, "sites": [["Ni", "2e", 0, 0.5, 0.5], ["Rh", "1a", 0, 0, 0], ["Ga", "1c", 0.5, 0.5, 0]], "relaxed_in": "r²SCAN", "starting_structure": "a calculated one from the Alexandria database"}, "values": {"filled_shells": {"Ni 3d": {"electrons_per_atom": 8.8, "centre_eV": -1.79, "lower_mark_eV": -3.8, "upper_mark_eV": -0.5}, "Rh 4d": {"electrons_per_atom": 8.4, "centre_eV": -2.81, "lower_mark_eV": -5.0, "upper_mark_eV": -0.7}, "Ga 4s": {"electrons_per_atom": 1.2, "centre_eV": -7.59, "lower_mark_eV": -9.4, "upper_mark_eV": -2.9}, "Ga 4p": {"electrons_per_atom": 2.3, "centre_eV": -4.17, "lower_mark_eV": -6.9, "upper_mark_eV": -1.6}}, "states_at_the_fermi_level_per_eV_per_atom": 0.69, "mean_states_per_eV_per_atom_in_ranges_from_the_fermi_level": {"−1.5 to 0 eV": 1.87, "−0.3 to 0 eV": 0.84, "0 to 0.3 eV": 0.59, "0 to 1.5 eV": 0.43}, "shares_at_the_fermi_level_percent": {"Ni 3d": 54, "Rh 4d": 26, "Ga 4s": 5, "Ga 4p": 5, "the rest": 10}, "states_at_the_fermi_level_per_eV_per_atom_of_its_element": {"Ni 3d": 0.75, "Rh 4d": 0.73, "Ga 4s": 0.13, "Ga 4p": 0.13}}, "ground_state": {"method": "r²SCAN", "program": "our DFT code", "energy_above_hull_meV_per_atom": 69, "magnetic_order": "ferromagnetic"}, "notes_on_the_results": {"notes": ["Within 1.5 eV of the Fermi level the density of states, per eV and atom and averaged over about 0.1 eV, is highest (2.55) at −1.00 eV. It stays above half of that from −1.88 to −0.33 eV, which reaches beyond those 1.5 eV. Within 1.5 eV of the Fermi level it is lowest (0.16) at +1.20 eV."]}, "run_times": {"this_property": ["Our DFT code, r²SCAN single point with density of states (4 atoms, 900 k-points, 5,508-point k-mesh for the density of states, spin-polarised): 2.3 min on 4 vCPUs (Intel Xeon)."]}}